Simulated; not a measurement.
{"formula": "Ba2MnSe2F2", "space_group": "P-4m2", "property": "refractive index and optical absorption", "method": {"name": "r²SCAN by independent particles, moved to HSE06's gap, without excitons, local fields, phonons or spin–orbit coupling", "program": "dft", "known_error": "We have no test on magnets, and in our tests on 54 other crystals with direct gaps over 1.2 eV, it missed the refractive index measured below the gap by 3% on average."}, "notes": ["In a magnet one shift for all transitions is crude, and those within an ion's own shell, which colour many such crystals, are missing.", "The onsets share the error of HSE06's gap. We have no test on such magnets, and in our tests on 44 magnetic insulators of 3d metals HSE06 missed the measured gap by 0.7 eV on average.", "The remaining notes are on the crystal's structure and ground state.", "r²SCAN can choose the wrong magnetic order, or give one to a crystal that really has none."], "caution": "The crystal's structure or ground state is in some doubt; see the notes after the results.", "structure": {"cell": {"a": 4.242, "c": 9.375}, "sites": [["Ba", "2g", 0, 0.5, 0.3337], ["Mn", "1a", 0, 0, 0], ["Se", "2g", 0, 0.5, 0.8447], ["F", "1c", 0.5, 0.5, 0.5], ["F", "1d", 0, 0, 0.5]], "relaxed_in": "r²SCAN", "starting_structure": "a calculated one from the Open Quantum Materials Database"}, "values": {"refractive_index_at_long_wavelengths": 2.09, "electronic_permittivity": 4.38, "refractive_index_at_589_nm": 2.19, "refractive_index_at_589_nm_by_polarisation": {"across c": 2.23, "along c": 2.11}, "birefringence_at_long_wavelengths": 0.087, "birefringence_at_589_nm": 0.121, "abbe_number": 14, "onset_of_direct_absorption_at_1_per_μm_eV": 3.32, "onset_above_band_gap_eV": 0.11, "onset_of_direct_absorption_at_10_per_μm_eV": 3.66, "direct_absorption_at_589_nm_per_μm": 0, "efficiency_of_an_ideal_solar_cell_0.5_μm_thick_by_direct_absorption_percent": 2.0}, "ground_state": {"method": "r²SCAN", "program": "dft", "energy_above_hull_meV_per_atom": 7, "magnetic_order": "antiferromagnetic"}, "notes_on_the_results": {"notes": ["Every transition is moved up by 0.78 eV, which makes the least direct gap 3.25 eV, as in HSE06. The band gap in HSE06 is 3.21 eV, and without phonons nothing is absorbed between the two.", "The transition across r²SCAN's least direct gap is weak: its Kane energy 2|p|²/m is 0.43 eV, as a mean over polarisations (0.65 across c and 0.00 along c). That is summed over the 2 transitions within about 0.03 eV of the lowest. The first transition at that point whose mean Kane energy is 1 eV or more lies 0.90 eV higher.", "Some polarisation reaches 1 per μm at 3.29 eV, and at 3.71 eV all of them do, a spread of 0.42 eV. By axis, it is first reached at 3.29 eV across c and 3.71 eV along c.", "Up to 10 eV, the mean ε₂, smoothed, has peaks of 4.6 at 4.2 eV, 4.3 at 5.4 eV, 6.3 at 6.8 eV and 4.8 at 7.8 eV.", "The remaining notes are on the crystal's structure and ground state.", "Without a U, the gap in r²SCAN of a compound with moments on an open d shell can be several times too narrow."]}, "run_times": {"this_property": ["HSE06 single point with band energies (14 atoms, 32 k-points, bands at 2 k-points, spin-polarised): 76 s on 16 vCPUs (AMD EPYC).", "r²SCAN single point with independent-particle optics, 2 runs (14 atoms, 147 k-points, spin-polarised): 2.3 min (1 k-point for the optics, 55 empty bands) and 25 min (93 empty bands) on 4 vCPUs (AMD EPYC).", "Together these used 2.2 vCPU-hours."]}}